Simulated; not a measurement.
{"formula": "WRuB", "space_group": "C2/m", "property": "Mössbauer parameters", "of": {"nucleus": "99Ru"}, "method": {"name": "r²SCAN", "program": "dft", "known_error": "In our tests its isomer shifts missed 11 measured ones by 0.06 mm/s on average, of a range of 1.9."}, "notes": ["The parameters are for atoms at rest. Velocities are for the γ ray of 89.4 keV. The coupling is eQVzz, for the excited level's tabulated quadrupole moment Q of +231 mb (Stone, IAEA, INDC(NDS)-0833, 2021).", "The isomer shift is against Ru metal, from the density at the nucleus by a straight line that is fitted to the measured shifts of 11 sites. Four of those are complex ions, which we calculated in salts of our own choice. We haven't compared this nucleus's calculated couplings with measured ones.", "Spin–orbit coupling is left out, which can move the gradients at and beside W. In our tests it moved some heavy elements' by next to nothing, and Bi's in Bi₂Se₃ by over half.", "Where the asymmetry is near 1, the signs and Vzz's axis say little."], "structure": {"cell": {"a": 10.699, "b": 2.907, "c": 4.547, "beta": 101.23}, "sites": [["W", "4i", 0.1452, 0, 0.3232], ["Ru", "4i", 0.424, 0, 0.2186], ["B", "4i", 0.2328, 0, 0.8848]], "relaxed_in": "r²SCAN", "starting_structure": "a calculated one from the Alexandria database"}, "values": {"sites": {"Ru": {"isomer_shift_mm_per_s": -0.16, "quadrupole_coupling_mm_per_s": 0.39, "Vzz_1e21_V_per_m2": 5.01, "asymmetry": 0.9, "Vzz_axis": "along b"}}}, "ground_state": {"method": "r²SCAN", "program": "dft", "energy_above_hull_meV_per_atom": 32, "magnetic_order": "none"}, "notes_on_the_results": {"notes": ["By Löwdin's projections, Ru's d orbitals hold 7.20 electrons, and dxy + dx²−y² − (dxz + dyz)/2 − dz² is +0.11, with z along the axis of Vzz. These counts move charge from anions to cations, so they compare only between sites with like neighbours, and to about 0.03 electron. A positive imbalance makes Vzz more positive, but uneven p orbitals, which aren't counted, often outweigh it."]}, "run_times": {"this_property": ["r²SCAN single point with electric field gradients, 2 runs (6 atoms): 11 s (3,000 k-points) and 14 s (6,048 k-points) on 16 vCPUs.", "r²SCAN single point (6 atoms, 1,440 k-points): 35 s on 4 vCPUs (Intel Xeon).", "Together these used 9.0 vCPU-minutes."]}}